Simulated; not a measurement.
{"formula": "C15H20O3", "space_group": "Cc", "property": "electric field gradients and quadrupole couplings", "method": {"name": "r²SCAN+rVV10", "program": "dft", "known_error": "In our tests on 74 crystals, 83 quadrupole couplings of various elements lay typically 10% from the measured ones, and within 25% four times in five, though small ones can be far off."}, "notes": ["The gradients are for atoms at rest. Vzz is the tensor's principal value of largest size. A coupling is the size of eQVzz/h, for the isotope's tabulated quadrupole moment Q (Stone, IAEA, INDC(NDS)-0833, 2021). A site's number counts its element's sites in the structure's order.", "Our tests had no ²H. Where water or a CH₃, NH₃ or NH₄ group turns, a measured coupling is an average, and can be far smaller.", "The remaining notes are on the crystal's structure and ground state.", "In a crystal of molecules, the gap in r²SCAN+rVV10 was typically 35 to 45% narrower than by G₀W₀ in our tests."], "caution": "Some of these results are doubtful; see the notes after them.", "structure": {"cell": {"a": 11.142, "b": 8.738, "c": 12.545, "beta": 96.8}, "sites": [["C", "4a", 0, 0.011, 0], ["C", "4a", 0.0028, 0.0743, 0.3107], ["C", "4a", 0.048, 0.3217, 0.4135], ["C", "4a", 0.0623, 0.2694, 0.5325], ["C", "4a", 0.0673, 0.3876, 0.9152], ["C", "4a", 0.0987, 0.1908, 0.347], ["C", "4a", 0.1074, 0.1014, 0.5295], ["C", "4a", 0.1236, 0.4611, 0.3889], ["C", "4a", 0.1396, 0.4388, 0.2704], ["C", "4a", 0.1625, 0.2666, 0.2591], ["C", "4a", 0.1791, 0.1042, 0.4331], ["C", "4a", 0.2656, 0.1343, 0.6756], ["C", "4a", 0.355, 0.332, 0.0472], ["C", "4a", 0.4493, 0.2157, 0.0895], ["C", "4a", 0.4577, 0.4845, 0.3822], ["H", "4a", 0.0342, 0.1238, 0.0267], ["H", "4a", 0.0575, 0.3803, 1.0008], ["H", "4a", 0.0556, 0.4713, 0.2211], ["H", "4a", 0.122, 0.2904, 0.8947], ["H", "4a", 0.1351, 0.3372, 0.5757], ["H", "4a", 0.1295, 0.2216, 0.1801], ["H", "4a", 0.2126, 0.4495, 0.4362], ["H", "4a", 0.2121, 0.5095, 0.245], ["H", "4a", 0.2307, 0.2301, 0.7192], ["H", "4a", 0.2591, 0.2391, 0.2724], ["H", "4a", 0.2761, 0.3281, 0.0906], ["H", "4a", 0.3173, 0.0596, 0.7336], ["H", "4a", 0.3244, 0.1788, 0.6187], ["H", "4a", 0.3249, 0.3117, 0.9619], ["H", "4a", 0.3878, 0.4012, 0.3571], ["H", "4a", 0.4112, 0.1008, 0.0775], ["H", "4a", 0.4529, 0.1565, 0.8846], ["H", "4a", 0.473, 0.2343, 0.1759], ["H", "4a", 0.4735, 0.4367, 0.7253], ["H", "4a", 0.477, 0.1239, 0.3714], ["O", "4a", 0.1703, 0.0428, 0.6243], ["O", "4a", 0.2777, 0.0489, 0.4279], ["O", "4a", 0.4023, 0.4839, 0.0616]], "relaxed_in": "r²SCAN+rVV10", "starting_structure": "a measured one from the Crystallography Open Database"}, "values": {"sites": {"C1": {"Vzz_1e21_V_per_m2": 3.19, "asymmetry": 0.5}, "C2": {"Vzz_1e21_V_per_m2": 3.18, "asymmetry": 0.67}, "C3": {"Vzz_1e21_V_per_m2": 0.79, "asymmetry": 0.95}, "C4": {"Vzz_1e21_V_per_m2": -0.65, "asymmetry": 0.9}, "C5": {"Vzz_1e21_V_per_m2": -0.41, "asymmetry": 0.86}, "C6": {"Vzz_1e21_V_per_m2": 0.198, "asymmetry": 0.31}, "C7": {"Vzz_1e21_V_per_m2": 3.01, "asymmetry": 0.01}, "C8": {"Vzz_1e21_V_per_m2": -0.45, "asymmetry": 0.76}, "C9": {"Vzz_1e21_V_per_m2": 0.44, "asymmetry": 0.8}, "C10": {"Vzz_1e21_V_per_m2": 0.91, "asymmetry": 0.7}, "C11": {"Vzz_1e21_V_per_m2": 5.41, "asymmetry": 0.08}, "C12": {"Vzz_1e21_V_per_m2": 4.04, "asymmetry": 0.11}, "C13": {"Vzz_1e21_V_per_m2": 3.96, "asymmetry": 0.12}, "C14": {"Vzz_1e21_V_per_m2": -0.54, "asymmetry": 0.63}, "C15": {"Vzz_1e21_V_per_m2": 2.21, "asymmetry": 0.78}, "H1": {"Vzz_1e21_V_per_m2": 2.65, "asymmetry": 0.05, "isotope": "2H", "quadrupole_coupling_size_MHz": 0.183, "highest_NQR_line_MHz": 0.14}, "H2": {"Vzz_1e21_V_per_m2": 2.79, "asymmetry": 0.03, "isotope": "2H", "quadrupole_coupling_size_MHz": 0.193, "highest_NQR_line_MHz": 0.146}, "H3": {"Vzz_1e21_V_per_m2": 2.72, "asymmetry": 0.01, "isotope": "2H", "quadrupole_coupling_size_MHz": 0.188, "highest_NQR_line_MHz": 0.142}, "H4": {"Vzz_1e21_V_per_m2": 2.79, "asymmetry": 0.03, "isotope": "2H", "quadrupole_coupling_size_MHz": 0.193, "highest_NQR_line_MHz": 0.146}, "H5": {"Vzz_1e21_V_per_m2": 2.66, "asymmetry": 0.0, "isotope": "2H", "quadrupole_coupling_size_MHz": 0.184, "highest_NQR_line_MHz": 0.138}, "H6": {"Vzz_1e21_V_per_m2": 2.81, "asymmetry": 0.04, "isotope": "2H", "quadrupole_coupling_size_MHz": 0.194, "highest_NQR_line_MHz": 0.147}, "H7": {"Vzz_1e21_V_per_m2": 2.58, "asymmetry": 0.01, "isotope": "2H", "quadrupole_coupling_size_MHz": 0.179, "highest_NQR_line_MHz": 0.134}, "H8": {"Vzz_1e21_V_per_m2": 2.76, "asymmetry": 0.01, "isotope": "2H", "quadrupole_coupling_size_MHz": 0.191, "highest_NQR_line_MHz": 0.143}, "H9": {"Vzz_1e21_V_per_m2": 2.7, "asymmetry": 0.08, "isotope": "2H", "quadrupole_coupling_size_MHz": 0.186, "highest_NQR_line_MHz": 0.143}, "H10": {"Vzz_1e21_V_per_m2": 2.72, "asymmetry": 0.01, "isotope": "2H", "quadrupole_coupling_size_MHz": 0.188, "highest_NQR_line_MHz": 0.141}, "H11": {"Vzz_1e21_V_per_m2": 2.77, "asymmetry": 0.06, "isotope": "2H", "quadrupole_coupling_size_MHz": 0.192, "highest_NQR_line_MHz": 0.147}, "H12": {"Vzz_1e21_V_per_m2": 2.74, "asymmetry": 0.09, "isotope": "2H", "quadrupole_coupling_size_MHz": 0.19, "highest_NQR_line_MHz": 0.147}, "H13": {"Vzz_1e21_V_per_m2": 2.67, "asymmetry": 0.08, "isotope": "2H", "quadrupole_coupling_size_MHz": 0.185, "highest_NQR_line_MHz": 0.142}, "H14": {"Vzz_1e21_V_per_m2": 2.62, "asymmetry": 0.05, "isotope": "2H", "quadrupole_coupling_size_MHz": 0.181, "highest_NQR_line_MHz": 0.138}, "H15": {"Vzz_1e21_V_per_m2": 2.9, "asymmetry": 0.06, "isotope": "2H", "quadrupole_coupling_size_MHz": 0.2, "highest_NQR_line_MHz": 0.153}, "H16": {"Vzz_1e21_V_per_m2": 2.7, "asymmetry": 0.02, "isotope": "2H", "quadrupole_coupling_size_MHz": 0.187, "highest_NQR_line_MHz": 0.141}, "H17": {"Vzz_1e21_V_per_m2": 2.67, "asymmetry": 0.02, "isotope": "2H", "quadrupole_coupling_size_MHz": 0.184, "highest_NQR_line_MHz": 0.139}, "H18": {"Vzz_1e21_V_per_m2": 2.71, "asymmetry": 0.03, "isotope": "2H", "quadrupole_coupling_size_MHz": 0.187, "highest_NQR_line_MHz": 0.142}, "H19": {"Vzz_1e21_V_per_m2": 2.7, "asymmetry": 0.07, "isotope": "2H", "quadrupole_coupling_size_MHz": 0.187, "highest_NQR_line_MHz": 0.143}, "H20": {"Vzz_1e21_V_per_m2": 2.76, "asymmetry": 0.04, "isotope": "2H", "quadrupole_coupling_size_MHz": 0.191, "highest_NQR_line_MHz": 0.145}, "O1": {"Vzz_1e21_V_per_m2": 18.7, "asymmetry": 0.96, "Vzz_axis": "at 31° to its shortest bond (to C)", "isotope": "17O", "quadrupole_coupling_size_MHz": 11.6, "highest_NQR_line_MHz": 3.08}, "O2": {"Vzz_1e21_V_per_m2": -16.6, "asymmetry": 0.33, "Vzz_axis": "at 90° to its shortest bond (to C)", "isotope": "17O", "quadrupole_coupling_size_MHz": 10.3, "highest_NQR_line_MHz": 3.02}, "O3": {"Vzz_1e21_V_per_m2": -18.2, "asymmetry": 0.91, "Vzz_axis": "at 89° to its shortest bond (to C)", "isotope": "17O", "quadrupole_coupling_size_MHz": 11.3, "highest_NQR_line_MHz": 3.03}}}, "ground_state": {"method": "r²SCAN+rVV10", "program": "dft", "energy_above_hull_meV_per_atom": 179, "magnetic_order": "none"}, "notes_on_the_results": {"notes": ["By Löwdin's projections, O1's p orbital along the axis of Vzz holds 1.23 electrons, and the two across it 1.75 each on average; O2's p orbital along the axis of Vzz holds 1.82 electrons, and the two across it 1.44 each on average; O3's p orbital along the axis of Vzz holds 1.87 electrons, and the two across it 1.43 each on average. These counts move charge from anions to cations, so they compare only between sites with like neighbours, and to about 0.03 electron. In our tests such counts followed large changes of a gradient, but not always those of about 10%.", "Where the asymmetry is near 1, Vzz's sign and axis say little.", "The remaining notes are on the crystal's structure and ground state.", "Its volume ends 8% smaller than in the measured structure from which it began. The calculation leaves out thermal and zero-point expansion."]}, "run_times": {"this_property": ["r²SCAN+rVV10 single point with electric field gradients (76 atoms, 72 k-points): 44 s on 16 vCPUs (Intel Xeon).", "r²SCAN+rVV10 single point (76 atoms, 72 k-points): 54 s on 16 vCPUs (Intel Xeon).", "Together these used 26 vCPU-minutes."]}}